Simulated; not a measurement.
{"formula": "SnO2", "crystal": "SnO2", "space_group": "P4_2/mnm", "property": "how much a point defect lowers the lattice thermal conductivity", "of": {"defect": "Ta on Sn's site", "site": "2a (0, 0, 0)", "charge": 1, "unpaired_electrons": 0, "guest's_distance_from_that_site_in_r²SCAN_Å": 0.0, "masses_amu": {"Ta": 180.9, "Sn": 118.7}, "1e20_per_cm3_as_percent_of_the_atoms": 0.12}, "series": ["Defects on Sn's site in SnO2, at a charge of +1, as scatterers of heat", "Ta on Sn's site in SnO2, at each charge, as a scatterer of heat", "Ta on Sn's site in different crystals, at a charge of +1, as a scatterer of heat"], "method": {"programs": "VASP 6.6.1 for the forces, phono3py 4.13 for three-phonon scattering and the Boltzmann equation, FourPhonon 1.3 for four-phonon scattering, and our own scripts for the sum over the three lowest branches, isotope scattering (by Tamura's formula), relaxations, force constants and T-matrix", "steps": ["The defect's spin and starting structure were taken from a separate search of ours in VASP, among several structures. By that search's energies in r²SCAN, set against HSE06's band edges, this is its stable charge for Fermi levels from 0 to 2.83 eV above the valence-band top, in a gap of 2.85 eV.", "It was relaxed in r²SCAN in supercells of 72 and 192 sites, and from r²SCAN's structure in HSE06 and in PBEsol in 72, each at that method's own lattice constants, in a uniform background charge. Its distances and stretching constants are given for the large supercell in r²SCAN, and for the small one in the other two.", "In each of those, force constants were calculated for the guest and its first neighbours, and for any far-moved or spin-bearing atoms and their neighbours, by moves of ±0.02 Å, with symmetry used for equivalent atoms. In r²SCAN's small supercell that was done for the nearest 9 atoms, out to about the second neighbours, and every method takes the outer ones' part from there. HSE06 and PBEsol take the change from the small supercell to the large one from r²SCAN. Further out, to about 9 Å, the change in the force constants comes from the defect's strain and the pure crystal's third-order constants.", "Each phonon's rate of scattering is the T-matrix's, which holds to all orders for one defect in an endless crystal (after Mingo and others, 2010). It's averaged over the defect's orientations, multiplied by the concentration, and added to the phonon's other rates. A rate that is given for a frequency is a weighted mean over the phonons within about 12% of it, each scaled to it as the fourth power (or within about 20% and as the square, for the pure crystal's). So near a sharp resonance it can be far from the rate at that very frequency. Mass and bonds interfere, so their separate parts don't add up to the whole. A resonance here is a frequency at which one scattering channel's phase shift rises through an odd multiple of π/2, where that channel scatters as strongly as it can. It may be sharp or very broad, and is counted only if the shift goes on by at least 0.1π before it falls back. The shifts are found with the crystal's spectrum smoothed over about 0.2% of its highest frequency, so a resonance that needs a sharper feature of that spectrum, such as a flat band's edge, isn't counted. In 200 tests on coarser grids of frequencies and wavevectors, 96% gave the same result within 3%. In the others the lowest resonance moved by up to 60%, or was found on only one grid.", "The pure crystal was relaxed in each method, at 0 K and with no thermal expansion. HSE06's was relaxed in r²SCAN with the hybrid's change in the forces and stress added, as found in a supercell of 72 atoms.", "Its harmonic force constants come from moving each atom by ±0.02 Å, in r²SCAN in a supercell of 192 atoms. HSE06's and PBEsol's are those, plus the method's own difference from r²SCAN in 72 atoms. Each supercell has one k-point, away from Γ, and a cutoff of 420 eV. The dipoles' long-range part has VASP's Born charges in PBEsol, and the electronic permittivity in r²SCAN from our DFT code. It's multiplied by 1.06 in HSE06 and 0.89 in PBEsol, as fitted to their distant force constants.", "Its third- and fourth-order constants were fitted to the forces in small, randomly shaken supercells, in r²SCAN and in PBEsol. HSE06 has no fit of its own. It takes r²SCAN's, with the third order multiplied by 1.00, the ratio of the two methods' cubic forces in one shaken supercell.", "The conductivity is the lattice's alone, with three-phonon, four-phonon and natural isotope scattering, and is a mean over directions unless one is named. Relaxation times were summed over a mesh of 7,225 wavevectors, except in the three lowest branches, which our own script summed over 6,000 distinct ones that crowd towards Γ. There the three- and four-phonon rates are interpolated, with the three-phonon ones near Γ calculated on meshes two and four times as fine. For longer waves than were calculated, both are taken to fall as the square of the frequency. What the full solution of the Boltzmann equation adds to the relaxation times' result was taken from a mesh of 1,053 wavevectors, and the tunnelling between branches was added."], "known_error": "This method missed our pass mark against measurements at 300 K. For 11 impurities that give few free carriers, r²SCAN's added thermal resistivity is typically off by a factor of 1.6, either way, where the mark was 1.5. The worst three are off by 2.5 to 3, and the conductivity itself typically by 22%. Of 21 pairs of their samples that differ clearly, 15 are in the right order. A twelfth impurity gave no result. No oxide is in that check. It's much worse for dopants that give free carriers. For five in Si, 3C-SiC and GaN, the measured added resistivity is typically four times r²SCAN's, and can be far more, probably because the carriers' own scattering is left out. So these values aren't those of a crystal with that many free carriers. The change in the force constants is cut off beyond the nearest atoms, in every method alike. Against r²SCAN's own forces for a frozen sound wave, on ten dopants, that put the bonds' part of the scattering off by about 10% in the middle of the acoustic band, and by a typical factor of 1.5 (2.7 at worst) at the lowest frequencies tested, either way. Against published calculations of 12 defects, r²SCAN's added resistivity is within 40% for nine. For three shallow dopants it's about two to four times smaller than theirs, which we haven't explained."}, "results": {"r²SCAN": {"mean_conductivity_at_300_K_without_free_carriers_W_per_m_K": {"pure": 47.4, "1e17 per cm³": 47.4, "1e18 per cm³": 47.2, "1e19 per cm³": 45.8, "1e20 per cm³": 37.4, "1e21 per cm³": 20.3}, "defects_per_cm3_that_lower_it_by": {"a tenth": 3.5e+19, "half": 6.3e+20}, "with_1e20_defects_per_cm3": {"fall_at_300_K_percent": 21, "added_thermal_resistivity_at_300_K_m_K_per_kW": 5.6, "conductivity_at_300_K_with_part_of_the_scattering_W_per_m_K": {"the change of mass alone": 42.6, "the change of the bonds alone": 41.9}, "other_conductivities_W_per_m_K": {"across c, at 300 K": {"pure": 41.5, "with_defects": 33.0}, "along c, at 300 K": {"pure": 59.2, "with_defects": 46.3}, "at 200 K": {"pure": 80.8, "with_defects": 57.0}, "at 400 K": {"pure": 33.2, "with_defects": 27.8}, "at 600 K": {"pure": 20.8, "with_defects": 18.4}, "with boundaries that limit free paths to 20 nm, at 300 K": {"pure": 12.1, "with_defects": 10.7}, "with boundaries that limit free paths to 100 nm, at 300 K": {"pure": 23.9, "with_defects": 19.1}, "with boundaries that limit free paths to 1000 nm, at 300 K": {"pure": 37.8, "with_defects": 28.9}}, "below_which_half_of_the_heat_is_carried_by_relaxation_times_at_300_K": {"frequency_THz": {"pure": 3.1}, "free_path_nm": {"pure": 80}}, "mean_scattering_rates_of_phonons_at_300_K_per_ns": {"1.5 THz": {"by_the_defects": 0.81, "by_their_mass_alone": 0.28, "by_their_bonds_alone": 0.27, "in_the_pure_crystal": 15}, "2 THz": {"by_the_defects": 6.9, "by_their_mass_alone": 1.3, "by_their_bonds_alone": 1.2, "in_the_pure_crystal": 26}, "3 THz": {"by_the_defects": 58, "by_their_mass_alone": 18, "by_their_bonds_alone": 45, "in_the_pure_crystal": 52}, "4 THz": {"by_the_defects": 41, "by_their_mass_alone": 17, "by_their_bonds_alone": 28, "in_the_pure_crystal": 90}, "6 THz": {"by_the_defects": 29, "by_their_mass_alone": 13, "by_their_bonds_alone": 19, "in_the_pure_crystal": 170}, "8 THz": {"by_the_defects": 72, "by_their_mass_alone": 11, "by_their_bonds_alone": 67, "in_the_pure_crystal": 230}}}, "lowest_resonance": {"frequency_THz": 2.5}, "the_guest's_neighbours": [{"to": "4 O", "distance_Å": 2.0, "stretching_constant_eV_per_Å2": 7.6}, {"to": "2 O", "distance_Å": 2.01, "stretching_constant_eV_per_Å2": 6.3}], "Sn's_neighbours_in_the_pure_crystal": [{"to": "6 O", "distance_Å": 2.07, "stretching_constant_eV_per_Å2": 7.8}], "principal_stiffnesses_against_moving_that_atom_alone_eV_per_Å2": {"Ta": [21.4, 26.6, 34.9], "Sn in the pure crystal": [20.3, 25.1, 33.6]}}, "HSE06": {"mean_conductivity_at_300_K_without_free_carriers_W_per_m_K": {"pure": 47.9, "1e17 per cm³": 47.9, "1e18 per cm³": 47.8, "1e19 per cm³": 46.3, "1e20 per cm³": 38.0, "1e21 per cm³": 20.9}, "defects_per_cm3_that_lower_it_by": {"a tenth": 3.5e+19, "half": 6.6e+20}, "with_1e20_defects_per_cm3": {"fall_at_300_K_percent": 21, "added_thermal_resistivity_at_300_K_m_K_per_kW": 5.5, "conductivity_at_300_K_with_part_of_the_scattering_W_per_m_K": {"the change of mass alone": 43.1, "the change of the bonds alone": 42.4}, "other_conductivities_W_per_m_K": {"across c, at 300 K": {"pure": 41.7, "with_defects": 33.3}, "along c, at 300 K": {"pure": 60.4, "with_defects": 47.4}, "at 200 K": {"pure": 82.1, "with_defects": 58.2}, "at 400 K": {"pure": 33.6, "with_defects": 28.2}, "at 600 K": {"pure": 21.0, "with_defects": 18.7}, "with boundaries that limit free paths to 20 nm, at 300 K": {"pure": 12.4, "with_defects": 10.9}, "with boundaries that limit free paths to 100 nm, at 300 K": {"pure": 24.1, "with_defects": 19.4}, "with boundaries that limit free paths to 1000 nm, at 300 K": {"pure": 38.1, "with_defects": 29.4}}, "below_which_half_of_the_heat_is_carried_by_relaxation_times_at_300_K": {"frequency_THz": {"pure": 3.1}, "free_path_nm": {"pure": 83}}, "mean_scattering_rates_of_phonons_at_300_K_per_ns": {"1.5 THz": {"by_the_defects": 0.74, "by_their_mass_alone": 0.28, "by_their_bonds_alone": 0.25, "in_the_pure_crystal": 14}, "2 THz": {"by_the_defects": 6.0, "by_their_mass_alone": 1.2, "by_their_bonds_alone": 1.1, "in_the_pure_crystal": 25}, "3 THz": {"by_the_defects": 62, "by_their_mass_alone": 17, "by_their_bonds_alone": 48, "in_the_pure_crystal": 51}, "4 THz": {"by_the_defects": 42, "by_their_mass_alone": 18, "by_their_bonds_alone": 31, "in_the_pure_crystal": 90}, "6 THz": {"by_the_defects": 28, "by_their_mass_alone": 14, "by_their_bonds_alone": 20, "in_the_pure_crystal": 170}, "8 THz": {"by_the_defects": 60, "by_their_mass_alone": 10, "by_their_bonds_alone": 58, "in_the_pure_crystal": 220}}}, "lowest_resonance": {"frequency_THz": 2.6}, "the_guest's_neighbours": [{"to": "4 O", "distance_Å": 1.99, "stretching_constant_eV_per_Å2": 7.4}, {"to": "2 O", "distance_Å": 2.0, "stretching_constant_eV_per_Å2": 5.7}], "Sn's_neighbours_in_the_pure_crystal": [{"to": "6 O", "distance_Å": 2.06, "stretching_constant_eV_per_Å2": 7.6}], "principal_stiffnesses_against_moving_that_atom_alone_eV_per_Å2": {"Ta": [22.1, 26.8, 35.7], "Sn in the pure crystal": [20.4, 24.5, 33.9]}}, "PBEsol": {"mean_conductivity_at_300_K_without_free_carriers_W_per_m_K": {"pure": 38.6, "1e17 per cm³": 38.6, "1e18 per cm³": 38.5, "1e19 per cm³": 37.4, "1e20 per cm³": 30.9, "1e21 per cm³": 16.8}, "defects_per_cm3_that_lower_it_by": {"a tenth": 3.8e+19, "half": 6.6e+20}, "with_1e20_defects_per_cm3": {"fall_at_300_K_percent": 20, "added_thermal_resistivity_at_300_K_m_K_per_kW": 6.5, "conductivity_at_300_K_with_part_of_the_scattering_W_per_m_K": {"the change of mass alone": 35.2, "the change of the bonds alone": 34.0}, "other_conductivities_W_per_m_K": {"across c, at 300 K": {"pure": 33.7, "with_defects": 27.2}, "along c, at 300 K": {"pure": 48.3, "with_defects": 38.1}, "at 200 K": {"pure": 65.4, "with_defects": 46.8}, "at 400 K": {"pure": 27.1, "with_defects": 22.9}, "at 600 K": {"pure": 16.9, "with_defects": 15.1}, "with boundaries that limit free paths to 20 nm, at 300 K": {"pure": 10.9, "with_defects": 9.58}, "with boundaries that limit free paths to 100 nm, at 300 K": {"pure": 20.7, "with_defects": 16.6}, "with boundaries that limit free paths to 1000 nm, at 300 K": {"pure": 31.4, "with_defects": 24.4}}, "below_which_half_of_the_heat_is_carried_by_relaxation_times_at_300_K": {"frequency_THz": {"pure": 3.0}, "free_path_nm": {"pure": 68}}, "mean_scattering_rates_of_phonons_at_300_K_per_ns": {"1.5 THz": {"by_the_defects": 1.1, "by_their_mass_alone": 0.35, "by_their_bonds_alone": 0.33, "in_the_pure_crystal": 19}, "2 THz": {"by_the_defects": 23, "by_their_mass_alone": 1.7, "by_their_bonds_alone": 2.5, "in_the_pure_crystal": 33}, "3 THz": {"by_the_defects": 51, "by_their_mass_alone": 22, "by_their_bonds_alone": 34, "in_the_pure_crystal": 65}, "4 THz": {"by_the_defects": 34, "by_their_mass_alone": 13, "by_their_bonds_alone": 22, "in_the_pure_crystal": 110}, "6 THz": {"by_the_defects": 30, "by_their_mass_alone": 8.1, "by_their_bonds_alone": 27, "in_the_pure_crystal": 170}, "8 THz": {"by_the_defects": 85, "by_their_mass_alone": 15, "by_their_bonds_alone": 79, "in_the_pure_crystal": 310}}}, "lowest_resonance": {"frequency_THz": 2.2}, "the_guest's_neighbours": [{"to": "4 O", "distance_Å": 1.99, "stretching_constant_eV_per_Å2": 7.5}, {"to": "2 O", "distance_Å": 2.01, "stretching_constant_eV_per_Å2": 5.9}], "Sn's_neighbours_in_the_pure_crystal": [{"to": "6 O", "distance_Å": 2.07, "stretching_constant_eV_per_Å2": 7.3}], "principal_stiffnesses_against_moving_that_atom_alone_eV_per_Å2": {"Ta": [20.4, 25.3, 33.5], "Sn in the pure crystal": [18.6, 22.7, 31.2]}}}, "agreement": "At 300 K, 1e20 of these defects per cm³ lower the mean conductivity by 21% in r²SCAN, 21% in HSE06 and 20% in PBEsol. So the methods agree closely on the added resistivity, whose largest value is 1.19 times the smallest. Beside that of the Sn that it replaces, the guest's mean stiffness is 5% higher in r²SCAN, 7% higher in HSE06 and 9% higher in PBEsol. In every method the changes of mass and of the bonds scatter about equally. The lowest resonance is at 2.5 THz in r²SCAN, 2.6 THz in HSE06 and 2.2 THz in PBEsol.", "structure": {"host": {"cell_in_Å": {"r²SCAN": {"a": 4.765, "c": 3.207}, "HSE06": {"a": 4.756, "c": 3.194}, "PBEsol": {"a": 4.772, "c": 3.216}}, "sites_in_r²SCAN": [["Sn", "2a", 0.0, 0.0, 0.0], ["O", "4f", 0.3058, 0.3058, 0.0]], "starting_structure": "a measured one from the Crystallography Open Database"}, "the_guest's_place_in_r²SCAN_as_fractions_of_the_cell": [0.0, 0.0, 0.0], "nearby_atoms_in_r²SCAN_in_Å_from_the_guest_with_x_along_a_and_y_in_the_plane_of_a_and_b": [["Ta", 0.0, 0.0, 0.0], ["O", 0.91, -0.91, 1.53], ["O", -0.91, 0.91, 1.53], ["O", 0.91, -0.91, -1.53], ["O", -0.91, 0.91, -1.53], ["O", 1.42, 1.42, 0.0], ["O", -1.42, -1.42, 0.0], ["Sn", 0.0, 0.0, 3.22], ["Sn", 0.0, 0.0, -3.22]]}, "notes": {"on all the methods": ["These values are for this defect alone, spread at random, with no clusters or precipitates. The higher concentrations may be far more than the crystal can dissolve.", "A charged defect comes with free carriers or with other defects that balance its charge, and their own scattering is left out, as is any heat that carriers conduct. For a shallow dopant, the free carriers can scatter more than the dopant does.", "The charge's pull on the ions is included only within the supercell. In 16 tests in r²SCAN, carrying it on to 11 Å by Coulomb's law typically raised the added resistivity by about 10% (from −4 to +21%), so it's probably a little low here, unless other charges screen that pull. The rates at the lowest frequencies typically rose by half, and at most nearly threefold, while some others fell. In 56 more tests it moved the lowest resonance by over 10% in about a tenth, and at most by a factor of two.", "Spin–orbit coupling is left out.", "In r²SCAN, the added resistivity at 1e20 per cm³ changes by 1.9% without the finest mesh of wavevectors, by relaxation times, and by 7.7% if the second neighbours' own force constants come from the strain alone.", "The pure crystal's own force constants and scattering rates were calculated once beforehand, in 563 core-hours, which the runs below leave out.", "VASP prints its BRMIX warning once in a charged cell's first, rough run, since that starts from neutral atoms' density. That one is harmless."]}, "run_times": ["r²SCAN relaxation in VASP (72 atoms): 534 s on 16 vCPUs (AMD EPYC).", "r²SCAN force constants in VASP (72 atoms): 2,421 s on 16 vCPUs (AMD EPYC).", "the change in the force constants, and the supercell's stability, 4 runs: 1 to 2 s each on 4 vCPUs (AMD EPYC, Intel Xeon).", "r²SCAN relaxation in VASP (192 atoms): 1,878 s on 32 vCPUs (Intel Xeon).", "r²SCAN force constants in VASP, 3 runs (192 atoms): 3,303 to 4,556 s each on 32 vCPUs (AMD EPYC).", "the T-matrix, and the Boltzmann equation in phono3py, 3 runs: 254 to 358 s each on 16 vCPUs (AMD EPYC, Intel Xeon).", "the scattering's phase shifts, for any resonances, 3 runs: 55 to 93 s each on 16 vCPUs (AMD EPYC).", "HSE06 relaxation in VASP (72 atoms): 732 s on 32 vCPUs (AMD EPYC).", "HSE06 force constants in VASP, 3 runs (72 atoms): 1,719 to 1,828 s each on 32 vCPUs (AMD EPYC).", "PBEsol relaxation in VASP (72 atoms): 224 s on 16 vCPUs (AMD EPYC).", "PBEsol force constants in VASP (72 atoms): 746 s on 16 vCPUs (AMD EPYC)."]}